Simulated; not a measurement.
{"formula": "AlMoO3", "space_group": "P2_1/m", "property": "band gap and magnetic moments under pressure", "method": {"name": "r²SCAN+U (U = 2.7 eV on Mo), from cells of slightly less and more volume with the shape and atoms relaxed, at 0 K", "program": "our DFT code", "known_error": "In our tests of r²SCAN on nine mostly stiff crystals without moments, the gap's dE/d ln V was on average 1.0 eV from the measured one and its dE/dP 7 meV per GPa, though a soft crystal's error per GPa can be many times that, and those tests say nothing of a magnet's slopes."}, "notes": ["The remaining notes are on the crystal's structure and ground state.", "In r²SCAN+U, our DFT code puts Mo₂O₃, of which our lists have no measured sample, 0.2 eV per Mo below a mixture of Mo and MoO₂, with the metal at its fitted energy. VASP, whose U acts on other orbitals, puts it 0.1 eV above. So the energy of a reaction in which trivalent Mo changes its valence is unsure by a few tenths of an eV per Mo, which can bear on the energy above the hull.", "The gap in r²SCAN+U may be too narrow, but a U on Mo or W can also open a gap in a crystal that is really a metal.", "r²SCAN+U can choose the wrong magnetic order, or give one to a crystal that really has none."], "caution": "Some of these results are doubtful; see the notes after them.", "structure": {"cell": {"a": 5.122, "b": 3.305, "c": 7.214, "beta": 102.64}, "sites": [["Al", "2e", -0.0018, 0.25, 0.1674], ["Mo", "2e", 0.5034, 0.25, 0.6748], ["O", "2e", 0.261, 0.25, 0.391], ["O", "2e", 0.6933, 0.25, 0.2356], ["O", "2e", 0.8741, 0.25, 0.891]], "relaxed_in": "r²SCAN+U (U = 2.7 eV on Mo)", "starting_structure": "a calculated one from the Alexandria database"}, "values": {"gap_slope_with_pressure_meV_per_GPa": null, "gap_slope_with_log_volume_eV": null, "least_direct_gap_slope_with_log_volume_eV": null, "log_moment_slope_with_log_volume": 0.58, "hydrostatic_bulk_modulus_GPa": 115}, "ground_state": {"method": "r²SCAN+U", "program": "our DFT code", "energy_above_hull_meV_per_atom": 89, "band_gap_eV": 3.44, "magnetic_order": "antiferromagnetic"}, "notes_on_the_results": {"notes": ["With 2% less and more volume (steps of 0.02 in ln V), and the shape and atoms relaxed, in the same magnetic order, the pressure changes by +2.26 and −2.33 GPa, which is a bulk modulus of 115 GPa. Each 1% of volume changes a by 0.35%, b by 0.14% and c by 0.61%, and the angles too.", "The r²SCAN+U gap changes by +102 meV when squeezed and by −124 meV when stretched. Those make no single slope. The squeezed side alone gives a dE/d ln V of −5.12 eV and the stretched side −6.18, and neither counts as a result.", "The least direct gap changes by +49 meV when squeezed and by −75 meV when stretched. Those make no single slope. The squeezed side alone gives a dE/d ln V of −2.45 eV and the stretched side −3.77, and neither counts as a result.", "The integral of the spin density's size, which is 0.58 μB per atom, changes by −1.26% when squeezed and by +1.04% when stretched, so d ln m/d ln V is 0.58.", "The remaining notes are on the crystal's structure and ground state.", "A U works against bonds between atoms of Mo or W, and favours moments in their place: in our tests with r²SCAN, it removed the pairs of MoO₂'s measured structure, and took the real La₂Mo₂O₇ from 9 to 67 meV per atom above the hull. Here such atoms have moments and lie near enough to bond, so those moments, the structure and any gap may be false, and the crystal may seem more stable than it is."]}, "run_times": {"this_property": ["Our DFT code, r²SCAN+U relaxation in a fixed cell, 7 runs (20 atoms, 168 k-points, spin-polarised): from 15 s (2 steps) to 31 s (5 steps) on 16 vCPUs (AMD EPYC), summing to 2.8 min.", "Our DFT code, r²SCAN+U single point with band energies, 3 runs (20 atoms, 168 k-points, bands at 48 k-points, spin-polarised): 14 to 18 s each on 16 vCPUs (AMD EPYC), summing to 47 s.", "Together these used 58 vCPU-minutes."]}}